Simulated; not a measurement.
{"series": "Exchange of hydroxide, oxide or water for C₂H₄O₂, to give Ge(IV) with 1 × acetate, at a net charge of q", "what_changes": "the net charge q, by protons", "about": "These values are gathered from the members' own records, and the series may have further members that aren't given here. A pair of members is compared in the methods that have both. The methods disagree on it if two put it in opposite orders, each by more than any stated margin, and it's otherwise too close to tell if one is within that margin. Signs are counted likewise. A percentage is null where the mean size is within the margin. Agreement between methods doesn't show that they're right.", "quantities": [{"quantity": "log₁₀ K of exchange, with 12 outer waters", "methods_and_checks": ["Single points in def2-TZVPD and SMD water, with any CCSD(T) in a local approximation (DLPNO) and near its basis limit, on B3LYP-D4's structures and vibrations of the lowest forms that a learned potential proposed, at 25 °C. Any CCSD(T) has ωB97M-V's outer waters. All methods share their arrangements, which scatter by about 6 kJ/mol a solute, so small differences between members may be chance. We found too few measured constants of this sort to check it. As a rough guide, this is the check of our binding constants. Against 553 binding constants that were measured, or follow from measured constants, ωB97M-V's values with 12 outer waters were 2.5 powers of ten off on average (50% of their mean size), with a mean error of +1.8."], "members": [{"member": "q = 0", "note": "[Ge(OH)₄] + C₂H₄O₂ ⇌ [Ge(C₂H₃O₂)(OH)₃(H₂O)].", "ωB97M-V": -1.1, "PBE0-D3(BJ)": -2.4, "r²SCAN-D4": -0.6, "CCSD(T)": -2.7}, {"member": "q = −1", "note": "[Ge(OH)₅]⁻ + C₂H₄O₂ ⇌ [Ge(C₂H₃O₂)(OH)₄]⁻ + H₂O.", "ωB97M-V": 4.1, "PBE0-D3(BJ)": 3.8, "r²SCAN-D4": 3.3, "CCSD(T)": 4.8}, {"member": "q = −2", "note": "[Ge(OH)₆]²⁻ + C₂H₄O₂ ⇌ [Ge(C₂H₃O₂)(OH)₅]²⁻ + H₂O.", "ωB97M-V": 5.3, "PBE0-D3(BJ)": 4.8, "r²SCAN-D4": 3.9, "CCSD(T)": 6.1}], "agreement": {"margin": 0.5, "all methods": {"on_each_member's_sign": {"agree": 3, "disagree": 0}, "on_each_pair's_order": {"agree": 3, "disagree": 0}}, "PBE0-D3(BJ) against ωB97M-V": {"on_each_member's_sign": {"agree": 3, "disagree": 0}, "on_each_pair's_order": {"agree": 3, "disagree": 0}, "mean_difference": -0.7, "mean_absolute_difference_as_percent_of_the_mean_size": 20.0, "mean_absolute_difference_in_changes_between_members_as_percent_of_their_mean_size": 15.6}, "r²SCAN-D4 against ωB97M-V": {"on_each_member's_sign": {"agree": 3, "disagree": 0}, "on_each_pair's_order": {"agree": 3, "disagree": 0}, "mean_difference": -0.567, "mean_absolute_difference_as_percent_of_the_mean_size": 25.7, "mean_absolute_difference_in_changes_between_members_as_percent_of_their_mean_size": 29.7}, "CCSD(T) against ωB97M-V": {"on_each_member's_sign": {"agree": 3, "disagree": 0}, "on_each_pair's_order": {"agree": 3, "disagree": 0}, "mean_difference": -0.0333, "mean_absolute_difference_as_percent_of_the_mean_size": 29.5, "mean_absolute_difference_in_changes_between_members_as_percent_of_their_mean_size": 37.5}}}, {"quantity": "log₁₀ K of exchange, with no outer waters", "methods_and_checks": ["Single points in def2-TZVPD and SMD water, with any CCSD(T) in a local approximation (DLPNO) and near its basis limit, on B3LYP-D4's structures and vibrations of the lowest forms that a learned potential proposed, at 25 °C. Each species' form was chosen by ωB97M-V, allowing for outer waters, and so needn't be its lowest without them, or in another method. We found too few measured constants of this sort to check it. As a rough guide, this is the check of our binding constants. Against 553 binding constants that were measured, or follow from measured constants, ωB97M-V's values with no outer waters were 9.3 powers of ten off on average (185% of their mean size), with a mean error of +9.3."], "members": [{"member": "q = 0", "note": "[Ge(OH)₄] + C₂H₄O₂ ⇌ [Ge(C₂H₃O₂)(OH)₃(H₂O)].", "ωB97M-V": -5.5, "PBE0-D3(BJ)": -5.9, "r²SCAN-D4": -4.6, "LC-ωPBE-D3(BJ)": -6.5, "CCSD(T)": -7.1}, {"member": "q = −1", "note": "[Ge(OH)₅]⁻ + C₂H₄O₂ ⇌ [Ge(C₂H₃O₂)(OH)₄]⁻ + H₂O.", "ωB97M-V": 4.7, "PBE0-D3(BJ)": 5.4, "r²SCAN-D4": 5.1, "LC-ωPBE-D3(BJ)": 5.0, "CCSD(T)": 5.5}, {"member": "q = −2", "note": "[Ge(OH)₆]²⁻ + C₂H₄O₂ ⇌ [Ge(C₂H₃O₂)(OH)₅]²⁻ + H₂O.", "ωB97M-V": 6.9, "PBE0-D3(BJ)": 7.0, "r²SCAN-D4": 7.1, "LC-ωPBE-D3(BJ)": 6.9, "CCSD(T)": 7.6}], "agreement": {"margin": 0.5, "all methods": {"on_each_member's_sign": {"agree": 3, "disagree": 0}, "on_each_pair's_order": {"agree": 3, "disagree": 0}}, "PBE0-D3(BJ) against ωB97M-V": {"on_each_member's_sign": {"agree": 3, "disagree": 0}, "on_each_pair's_order": {"agree": 3, "disagree": 0}, "mean_difference": 0.133, "mean_absolute_difference_as_percent_of_the_mean_size": 7.0, "mean_absolute_difference_in_changes_between_members_as_percent_of_their_mean_size": 8.9}, "r²SCAN-D4 against ωB97M-V": {"on_each_member's_sign": {"agree": 3, "disagree": 0}, "on_each_pair's_order": {"agree": 3, "disagree": 0}, "mean_difference": 0.5, "mean_absolute_difference_as_percent_of_the_mean_size": 8.8, "mean_absolute_difference_in_changes_between_members_as_percent_of_their_mean_size": 5.6}, "LC-ωPBE-D3(BJ) against ωB97M-V": {"on_each_member's_sign": {"agree": 3, "disagree": 0}, "on_each_pair's_order": {"agree": 3, "disagree": 0}, "mean_difference": -0.233, "mean_absolute_difference_as_percent_of_the_mean_size": 7.6, "mean_absolute_difference_in_changes_between_members_as_percent_of_their_mean_size": 10.5}, "CCSD(T) against ωB97M-V": {"on_each_member's_sign": {"agree": 3, "disagree": 0}, "on_each_pair's_order": {"agree": 3, "disagree": 0}, "mean_difference": -0.0333, "mean_absolute_difference_as_percent_of_the_mean_size": 18.1, "mean_absolute_difference_in_changes_between_members_as_percent_of_their_mean_size": 19.4}}}, {"quantity": "the product's shortest bond from the centre to that ligand, in Å", "methods_and_checks": ["B3LYP-D4 in C-PCM water, with no outer waters. Each species' form was chosen by ωB97M-V, allowing for outer waters, and so needn't be its lowest without them, or in another method."], "members": [{"member": "q = 0", "note": "In [Ge(C₂H₃O₂)(OH)₃(H₂O)].", "B3LYP-D4": 1.924}, {"member": "q = −1", "note": "In [Ge(C₂H₃O₂)(OH)₄]⁻.", "B3LYP-D4": 2.149}, {"member": "q = −2", "note": "In [Ge(C₂H₃O₂)(OH)₅]²⁻.", "B3LYP-D4": 2.187}]}]}